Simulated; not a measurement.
{"fragment": "Ti(CH2)(CH3)Cp2", "formula": "TiC12H15", "abbreviations": {"Cp": "cyclopentadienyl, C5H5"}, "face": "TiSi(210)", "about": "Part of a network of reactions for the thermal atomic layer deposition of TiSi on itself. The slab was cut from the crystal at rev-vdW-DF2's lattice (a = 6.520, b = 3.632, c = 4.994 Å), and is 8.2 Å thick, with its lowest 56% of atoms held and Si outermost. In rev-vdW-DF2 it had the lowest surface energy of 38 endings of 9 low-index faces that aren't polar, each in its smallest cell, at chemical potentials midway between those of the film's equilibria with its two neighbouring solids. In rev-vdW-DF2's tests of this slab with Cl, CO and an adatom, a finer k-mesh than the energies' moved an energy of adsorption by up to 0.005 eV (0.3%), a wider cell (where the site was the same) by 0.006 eV (0.4%), and more held layers by 0.03 eV (1.6%), where the percentages are of those energies' mean size.", "method": "Plane-wave PAW DFT. rev-vdW-DF2 made the structures and vibrations, from starts that learned potentials proposed, and r²SCAN+rVV10, optB88-vdW and RPBE are single points on those structures. optB88-vdW is close kin to rev-vdW-DF2, so their agreement shows little, and RPBE has no dispersion, so it binds large fragments too weakly. A star marks what is adsorbed. Each fragment is alone in its cell on a clean face, where a film that grows is crowded and rough. Energies are electronic, with no zero-point energy unless they say so. The slab is Ti64Si64, with its lowest 72 atoms held, in a cell of 1.95 nm² by 27.5 Å, with a dipole correction. Its k-mesh is 2×2 shifted for structures and 2×2 shifted for energies, which are extrapolated from a Gaussian smearing of 0.2 eV. Each energy had a search for lower electronic states. rev-vdW-DF2's also tested for a magnet, and the other methods have spin only where it found one. Free molecules and solids were relaxed in rev-vdW-DF2 too, in cells and meshes of their own, and each method has one cutoff for them and the slab. Atoms count as bonded within 1.22 times the sum of their covalent radii plus 0.1 Å, and hollows of different stacking aren't told apart. Wavenumbers are with the slab held still, so by the reduced mass the stretch of a bond to one of its atoms is too low, by up to about half where that atom is much the lighter.", "search": "The learned potential PET-MAD relaxed 112 starts, which were made by docking it at random sites. It then tried 96 changes to the lowest. Another learned potential relaxed 144 more starts. DFT relaxed 4 of the proposed structures.", "known_errors": ["Against 9 binding energies of H, O and small molecules on Ru, Rh and Ir, derived from measurements, the mean absolute error was 0.33 eV (29% of the mean size) in rev-vdW-DF2, 0.49 (43%) in r²SCAN+rVV10, 0.33 (29%) in optB88-vdW and 0.29 (25%) in RPBE. In rev-vdW-DF2, all of them were too strong. RPBE's error is mostly that of NH₃ and two alkanes, which it binds too weakly or not at all. In rev-vdW-DF2, 7 differences between them of over 0.2 eV (0.61 on average) were 25% off, and 100% had the right sign. So rev-vdW-DF2 missed our pass mark (0.2 eV and 25%, with differences under 50% off and 85% right in sign). Trends between faces are barely tested. No measured case had a halogen, a precursor or a large ligand, or was on Mo or a compound.", "In all 26 whole reactions that were checked against tabulated enthalpies (of metal halides, carbonyls and RuO₄), all four methods put the way from the gaseous precursor to the film too far uphill, by a mean 1.6 to 1.9 eV a molecule (47% to 57% of the mean size). Their spread doesn't show this error, and how it's shared among the steps is unknown.", "A random 75 early fragments were searched again, about three times as hard and from another seed. In rev-vdW-DF2 that found a state over 0.1 eV lower (3% of a mean formation energy) in 6 of them, by at most 0.8 eV. The larger ones among them had had about 50 to 65 starts on PET-MAD, where later ones have 112."], "first_starts_that_became_something_else_on_PET-MAD": {"Ti(cyclo[CH(CH2)CHCHCHCH])(CH3)(Cp)*": 30, "Ti(CH3)Cp2* + CH2*": 11, "Ti(C2H5)Cp2*": 6, "Ti(CH2)Cp2* + CH3*": 5, "others": 5}, "formation_energy_eV": {"reaction": "Ti(solid) + 12 CH4(g) → Ti(CH2)(CH3)Cp2* + 16.5 H2(g)", "rev-vdW-DF2": 10.16, "r²SCAN+rVV10": 11.48, "optB88-vdW": 10.0, "RPBE": 13.94, "range": "3.94 eV, 35% of their mean size (1.48 eV without RPBE)", "signs": "agree"}, "in_rev-vdW-DF2": {"bonded": "Ti to 1 Si; C to 1 Si and 2 Ti; C to 1 Ti; H to 1 Ti (×2)", "bonds_to_the_slab_Å": {"Ti1–Si(s)": [2.88], "C2–Si(s)": [1.89], "C2–Ti(s)": [2.42, 2.52], "C5–Ti(s)": [2.42], "H7–Ti(s)": [2.04], "H8–Ti(s)": [2.13]}, "own_bonds_Å": {"Ti1–C2": 2.41, "Ti1–C5": 2.23, "Ti1–C9": 2.44, "Ti1–C11": 2.41, "C9–C11": 1.42, "Ti1–C13": 2.42, "C11–C13": 1.42, "Ti1–C15": 2.4, "C13–C15": 1.41, "Ti1–C17": 2.41, "C9–C17": 1.41, "C15–C17": 1.42, "Ti1–C19": 2.45, "Ti1–C21": 2.44, "C19–C21": 1.41, "Ti1–C23": 2.41, "C21–C23": 1.42, "Ti1–C25": 2.38, "C23–C25": 1.41, "Ti1–C27": 2.39, "C19–C27": 1.41, "C25–C27": 1.43}, "bader_charge_e": -0.97, "bader_charges_e": {"Ti1": 1.63, "C2": -1.2, "C5": -0.44, "C9": -0.09, "C11": -0.13, "C13": -0.11, "C15": -0.13, "C17": -0.14, "C19": -0.11, "C21": -0.15, "C23": -0.11, "C25": -0.13, "C27": -0.14}, "work_function_eV": {"clean": 4.58, "with_it": 3.78}, "d_band_centre_of_the_bonded_atoms_when_clean_eV": 1.03, "largest_move_of_a_slab_atom_Å": 0.22, "wavenumbers_cm-1": "42 49 66 72 81 88 117 189 208 237 245 250 288 294 304 328 340 355 378 446 539 556 560 589 590 594 595 636 725 751 776 801 805 808 820 827 829 830 837 837 901 906 914 921 929 1002 1007 1013 1015 1045 1050 1058 1063 1064 1133 1136 1244 1248 1298 1366 1372 1374 1376 1425 1428 1435 1438 1442 1509 2653 2753 2755 2827 2958 3042 3075 3097 3129 3135 3137 3144 3146 3154 3158", "poses_and_their_eV_above_it_on_the_structures_mesh": [["Ti to 1 Si; C to 1 Si and 2 Ti; C to 1 Ti; H to 1 Ti (×2)", 0.0], ["C to 1 Si and 2 Ti; H to 1 Ti (×3); C to 1 Ti", 0.17]], "structure_Å": "Ti1 0.00 0.00 2.86; C2 -1.71 -0.22 1.18; H3 -2.31 0.71 1.30; H4 -2.32 -1.06 1.56; C5 2.07 0.51 2.22; H6 2.74 0.74 3.06; H7 2.13 1.48 1.65; H8 2.59 -0.31 1.67; C9 0.37 2.36 3.35; H10 1.20 2.91 2.92; C11 0.38 1.64 4.57; H12 1.23 1.54 5.24; C13 -0.92 1.12 4.78; H14 -1.25 0.55 5.65; C15 -1.72 1.46 3.67; H16 -2.77 1.20 3.52; C17 -0.91 2.23 2.78; H18 -1.24 2.63 1.82; C19 -0.61 -2.37 2.93; H20 -1.38 -2.82 2.31; C21 0.76 -2.31 2.62; H22 1.25 -2.72 1.73; C23 1.44 -1.72 3.72; H24 2.52 -1.57 3.80; C25 0.48 -1.42 4.71; H26 0.69 -0.98 5.68; C27 -0.80 -1.80 4.21; H28 -1.75 -1.70 4.73; Si(s) -0.23 -0.35 0.01; Ti(s) -2.55 1.08 -0.81; Ti(s) -2.19 -1.97 -0.42; Ti(s) 2.16 0.62 -0.20"}, "run_times": ["a search for a fragment's poses with the learned potential PET-MAD (156 atoms): 1,064 s on 16 vCPUs (AMD EPYC).", "relaxations with a learned potential, and not DFT (156 atoms): 33 s on one shared H100.", "rev-vdW-DF2 relaxation of a slab, 5 runs (128 to 156 atoms): 98 to 1,696 s each on 16 vCPUs (AMD EPYC, Intel Xeon).", "rev-vdW-DF2 single point on a slab, with a search for lower electronic states, 3 runs (128 to 156 atoms): 168 to 530 s each on 16 vCPUs (AMD EPYC, Intel Xeon).", "r²SCAN+rVV10 single point on a slab, with a search for lower electronic states, 2 runs (128 to 156 atoms): 316 to 363 s each on 16 vCPUs (AMD EPYC, Intel Xeon).", "optB88-vdW single point on a slab, with a search for lower electronic states, 2 runs (128 to 156 atoms): 90 to 154 s each on 16 vCPUs (AMD EPYC, Intel Xeon).", "RPBE single point on a slab, with a search for lower electronic states, 2 runs (128 to 156 atoms): 49 to 114 s each on 16 vCPUs (AMD EPYC).", "rev-vdW-DF2 force constants of an adsorbate by finite differences in the DFT code, 5 runs (156 atoms): 1,475 to 5,014 s each on 16 vCPUs (AMD EPYC, Intel Xeon)."]}